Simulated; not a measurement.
{"material": "amorphous SiO₂/largely crystalline HfO₂ with an oxide layer of 50% B and 50% Sr", "family": "dipole layers between amorphous silica and largely crystalline hafnia", "design": {"dopant": "B", "codopant": "Sr", "share": 50}, "added_cations_1e14_per_cm2": {"B": 3.63, "Sr": 3.63}, "method": "Learned potentials made this structure. NEP89 quenched the two films, and PET-MAD relaxed them, and then, with every mass set to 25 u, melted the middle of the stack at 5000 K, held it at 3200 K for 4.5 ps, cooled it to 1400 K in 9 ps and then to 100 K, and relaxed it. r²SCAN at 500 eV (PAW, Γ point, dipole correction) then relaxed it for up to 12 steps, towards 0.12 eV/Å. Atoms tagged 0 stayed where the potentials put them, and those tagged 2 moved as one body. The undoped stacks' and crystalline oxides' values were calculated beforehand in the DFT code, with the same PAW files. A threshold shift is the vacuum step of a blank, which is the same stack with a layer of HfO₂, less this stack's.", "check_against_measurements": "This method missed its check: for six elements, differences between mean shifts were 0.32 V off, where 0.25 was allowed and predicting no change gives 0.44. That supports a large change's direction, and not its size. The other quantities are unchecked. No measured shift was compared for B. Measured with Sr alone, in other stacks: the most negative of five caps of unknown dose (Kirsch et al., Applied Physics Letters, 2008), whose shifts were 0.25 to 0.6 V in size (Sivasubramani et al., VLSI Symposium 2007).", "limits": "There is no silicon channel, gate metal or fixed charge, and the layer was put at the interface by hand. The potentials have no explicit long-range electrostatics. PET-MAD's energies favour large dipoles more than r²SCAN's do, so it probably exaggerates differences between layers. The slab's free faces can set its gap. The melt's height is fixed by an assumed volume for each oxide, which the added thickness mostly repeats.", "note": "This is one small glass. Its step scatters from glass to glass by 0.6 to 1.2 V, depending on the layer, so only the mean of many is a prediction. A state's shares are as the DFT code divides it among the atoms, and another division would give other shares.", "zero_of_the_shifts": "The blank only adds HfO₂ to HfO₂, which should shift nothing, yet its vacuum step lies 0.26 ± 0.05 V from that of the stack with no layer, for an unknown cause. So the zero of these shifts is unsure by about that much, and those from the blank were mostly more negative than the measured ones.", "threshold_shift_of_all_cells_V": {"mean": -0.779, "standard_error": 0.09, "cells": 127, "mean_from_the_stack_with_no_layer": -0.516}, "r2SCAN": {"vacuum_step_hafnia_less_silica_eV": -1.423, "slab_gap_eV": 3.999, "highest_filled_state_shares": {"O": 0.94, "Si": 0.0, "Hf": 0.02, "Sr": 0.02, "B": 0.02}, "lowest_empty_state_shares": {"O": 0.39, "Si": 0.0, "Hf": 0.61, "Sr": 0.0, "B": 0.0}, "threshold_shift_V": -0.169, "largest_force_left_eV_per_angstrom": 0.063, "dopants": {"B": {"effective_coordination_number": 2.68, "oxygen_bond_angstrom": 1.342, "share_of_its_oxygens_on_Si": 0.27, "share_of_its_oxygens_on_Hf": 0.45}, "Sr": {"effective_coordination_number": 5.68, "oxygen_bond_angstrom": 2.552, "share_of_its_oxygens_on_Si": 0.25, "share_of_its_oxygens_on_Hf": 0.6}}, "Si_O_Si_bridges": 46, "oxygens_on_one_Si": 4, "O_O_bonds": 0}, "structure_from_the_learned_potentials": {"cell_angstrom": [10.5, 10.5, 29.0], "elements": "O O O Si O Si O Si O O O Si Si O Si O Si O O Si O O O Si Si O O O Si Si O Si O Si O Si O Si O Si O O Si O Si O O O O Si O O O O O O O O O O Si O Si O Si O O O O O Si O O O O O Hf O Hf Hf Hf Hf O O O O Hf O O Hf O O Hf O O Hf O O Hf O O O Hf O O O O Hf O Hf Hf O O O Hf O Hf O Hf O Hf O O Hf O O O O O O O O O O Hf Hf O Hf O Hf O O Hf O O O O O O Sr O B Sr O B B O Sr Sr O B O", "tags": "000101100101110000010110110111000110101010011011010010101100001101010001111121112211212122222212221121112121221222111212111222212112112122122112111111111111111111", "positions_angstrom": [[5.747, 2.725, 7.712], [1.735, 3.892, 5.744], [0.318, 4.396, 7.89], [6.224, 3.116, 9.198], [6.294, 5.914, 7.572], [4.509, 3.618, 11.584], [1.359, 3.722, 10.086], [0.259, 4.372, 6.263], [9.318, 0.576, 5.482], [8.271, 5.221, 12.217], [5.131, 6.697, 5.476], [9.845, 8.402, 11.3], [0.708, 4.98, 9.307], [1.056, 1.868, 11.941], [8.843, 1.992, 6.142], [10.344, 5.91, 5.86], [7.461, 5.685, 8.674], [9.013, 8.357, 6.122], [1.593, 8.544, 7.846], [6.722, 7.903, 10.828], [6.5, 4.325, 5.521], [5.731, 8.86, 9.864], [0.01, 9.723, 12.017], [5.953, 2.95, 6.123], [1.668, 7.853, 9.29], [6.038, 7.631, 12.218], [3.918, 0.04, 8.709], [9.926, 5.431, 10.215], [9.798, 5.523, 11.83], [4.308, 8.948, 9.088], [9.634, 3.344, 5.652], [9.035, 6.769, 6.324], [1.346, 0.962, 8.514], [1.442, 3.428, 11.669], [4.941, 2.101, 12.007], [6.416, 5.857, 5.943], [0.28, 8.214, 10.007], [2.049, 9.017, 6.363], [6.773, 1.918, 10.164], [10.226, 0.905, 8.545], [7.046, 6.527, 9.976], [4.352, 7.884, 7.815], [3.193, 3.701, 6.472], [1.731, 6.23, 9.202], [6.998, 4.516, 12.91], [0.735, 9.336, 5.506], [3.032, 8.409, 9.993], [5.438, 4.722, 12.395], [9.304, 1.963, 7.711], [6.516, 1.788, 11.764], [8.743, 6.346, 7.896], [9.842, 10.011, 7.818], [0.395, 4.458, 12.428], [4.4, 3.028, 5.559], [8.273, 8.566, 10.976], [3.531, 5.275, 6.953], [4.949, 3.779, 10.013], [2.978, 3.798, 12.041], [7.236, 1.981, 5.807], [2.794, 10.474, 6.471], [9.833, 9.723, 6.218], [7.792, 6.409, 5.368], [10.326, 0.821, 11.687], [9.263, 1.207, 12.873], [3.943, 6.858, 6.579], [9.834, 0.97, 10.14], [7.516, 4.09, 8.991], [10.113, 7.08, 12.289], [2.828, 7.73, 5.766], [3.059, 2.506, 7.594], [2.815, 0.906, 7.824], [7.062, 0.406, 12.369], [3.633, 10.327, 18.596], [7.38, 2.846, 17.831], [9.282, 8.036, 19.985], [1.318, 5.345, 16.66], [0.526, 5.591, 23.201], [5.789, 5.451, 19.891], [7.61, 9.178, 15.944], [0.401, 1.655, 19.477], [2.277, 8.256, 22.096], [7.524, 5.592, 23.201], [1.568, 0.754, 14.929], [0.64, 2.729, 17.752], [7.526, 6.844, 21.618], [5.975, 0.322, 19.385], [9.275, 8.255, 22.099], [5.839, 2.779, 19.984], [7.523, 4.12, 21.813], [5.772, 3.004, 22.103], [0.524, 9.37, 21.814], [9.273, 4.444, 23.628], [7.526, 0.339, 23.207], [7.523, 1.593, 21.626], [9.302, 0.302, 19.777], [0.525, 0.338, 23.208], [5.78, 9.692, 23.629], [2.275, 4.442, 23.631], [2.447, 3.89, 17.781], [2.312, 2.454, 19.881], [7.528, 9.373, 21.81], [5.714, 7.955, 19.921], [7.494, 6.673, 19.394], [7.123, 5.559, 17.753], [5.77, 1.636, 23.58], [6.905, 5.162, 14.401], [2.273, 6.884, 23.569], [0.48, 6.553, 19.592], [5.775, 6.887, 23.571], [4.024, 5.592, 23.199], [5.837, 4.111, 18.344], [4.021, 4.118, 21.811], [9.273, 9.69, 23.632], [9.276, 1.634, 23.58], [2.233, 8.945, 18.159], [9.297, 5.598, 19.338], [5.483, 9.21, 18.282], [2.272, 1.632, 23.582], [9.453, 9.341, 18.376], [5.772, 4.446, 23.625], [4.209, 1.514, 19.521], [7.521, 8.319, 18.018], [8.18, 0.3, 17.532], [2.273, 3.001, 22.106], [0.524, 6.843, 21.616], [4.025, 6.844, 21.616], [2.277, 9.69, 23.626], [4.186, 2.68, 17.943], [9.277, 6.885, 23.573], [0.819, 10.448, 18.305], [2.266, 7.98, 19.972], [0.525, 1.592, 21.624], [2.093, 5.351, 19.389], [3.954, 7.824, 17.966], [9.273, 3.004, 22.105], [3.996, 6.466, 19.494], [4.022, 1.593, 21.624], [5.778, 8.256, 22.097], [0.517, 7.788, 17.993], [4.027, 0.339, 23.207], [4.029, 9.372, 21.813], [9.288, 2.799, 19.933], [7.667, 1.506, 19.298], [0.525, 4.118, 21.814], [8.021, 0.073, 14.514], [7.383, 7.366, 15.097], [2.618, 6.153, 14.769], [2.94, 3.956, 15.814], [9.089, 5.663, 15.27], [9.241, 4.372, 17.333], [4.142, 5.181, 17.942], [7.869, 6.08, 14.968], [9.882, 1.18, 15.846], [7.264, 2.939, 12.675], [8.109, 0.523, 13.258], [2.006, 10.221, 15.453], [9.632, 9.162, 16.26], [4.925, 6.84, 14.115], [0.444, 7.24, 15.29], [2.324, 9.112, 16.003], [2.324, 5.166, 15.639], [5.699, 9.468, 16.345]]}, "structure_after_r2SCAN": {"cell_angstrom": [10.5, 10.5, 29.0], "elements": "O O O Si O Si O Si O O O Si Si O Si O Si O O Si O O O Si Si O O O Si Si O Si O Si O Si O Si O Si O O Si O Si O O O O Si O O O O O O O O O O Si O Si O Si O O O O O Si O O O O O Hf O Hf Hf Hf Hf O O O O Hf O O Hf O O Hf O O Hf O O Hf O O O Hf O O O O Hf O Hf Hf O O O Hf O Hf O Hf O Hf O O Hf O O O O O O O O O O Hf Hf O Hf O Hf O O Hf O O O O O O Sr O B Sr O B B O Sr Sr O B O", "tags": "000101100101110000010110110111000110101010011011010010101100001101010001111121112211212122222212221121112121221222111212111222212112112122122112111111111111111111", "positions_angstrom": [[5.747, 2.725, 7.712], [1.735, 3.892, 5.744], [0.318, 4.396, 7.89], [6.23, 3.105, 9.194], [6.294, 5.914, 7.572], [4.556, 3.598, 11.612], [1.391, 3.72, 10.06], [0.259, 4.372, 6.263], [9.318, 0.576, 5.482], [8.284, 5.238, 12.169], [5.131, 6.697, 5.476], [9.867, 8.392, 11.294], [0.73, 4.98, 9.298], [1.113, 1.86, 11.905], [8.843, 1.992, 6.142], [10.344, 5.91, 5.86], [7.461, 5.685, 8.674], [9.013, 8.357, 6.122], [1.593, 8.544, 7.846], [6.734, 7.894, 10.845], [6.5, 4.325, 5.521], [5.735, 8.851, 9.878], [0.029, 9.73, 11.992], [5.953, 2.95, 6.123], [1.684, 7.852, 9.287], [6.092, 7.63, 12.252], [3.918, 0.04, 8.709], [9.942, 5.423, 10.193], [9.816, 5.509, 11.804], [4.318, 8.948, 9.092], [9.634, 3.344, 5.652], [9.035, 6.769, 6.324], [1.346, 0.962, 8.514], [1.489, 3.427, 11.638], [4.982, 2.065, 11.998], [6.416, 5.857, 5.943], [0.297, 8.218, 9.999], [2.049, 9.017, 6.363], [6.747, 1.836, 10.076], [10.226, 0.905, 8.545], [7.046, 6.53, 9.971], [4.352, 7.884, 7.815], [3.193, 3.701, 6.472], [1.75, 6.231, 9.192], [7.06, 4.434, 12.857], [0.735, 9.336, 5.506], [3.039, 8.41, 9.993], [5.497, 4.679, 12.421], [9.304, 1.963, 7.711], [6.54, 1.735, 11.685], [8.743, 6.346, 7.896], [9.842, 10.011, 7.818], [0.436, 4.455, 12.398], [4.4, 3.028, 5.559], [8.298, 8.546, 10.975], [3.531, 5.275, 6.953], [4.981, 3.77, 10.033], [3.016, 3.776, 12.022], [7.236, 1.981, 5.807], [2.794, 10.474, 6.471], [9.833, 9.723, 6.218], [7.792, 6.409, 5.368], [10.377, 0.828, 11.64], [9.308, 1.252, 12.793], [3.943, 6.858, 6.579], [9.835, 0.978, 10.123], [7.516, 4.09, 8.991], [10.167, 7.062, 12.266], [2.828, 7.73, 5.766], [3.059, 2.506, 7.594], [2.815, 0.906, 7.824], [7.107, 0.375, 12.325], [4.178, 9.8, 18.266], [7.925, 2.356, 17.418], [9.872, 7.528, 19.567], [1.727, 4.825, 16.389], [1.103, 5.073, 22.782], [6.352, 4.944, 19.466], [8.099, 8.83, 15.632], [0.967, 1.136, 19.066], [2.854, 7.737, 21.677], [8.102, 5.074, 22.782], [2.08, 0.15, 14.39], [1.186, 2.181, 17.335], [8.104, 6.326, 21.198], [6.535, -0.16, 18.99], [9.852, 7.737, 21.68], [6.401, 2.291, 19.559], [8.101, 3.602, 21.394], [6.35, 2.486, 21.684], [1.102, 8.852, 21.394], [9.851, 3.926, 23.209], [8.104, -0.179, 22.788], [8.1, 1.075, 21.206], [9.866, -0.203, 19.377], [1.103, -0.18, 22.788], [6.357, 9.174, 23.209], [2.852, 3.924, 23.212], [2.976, 3.362, 17.421], [2.879, 1.964, 19.452], [8.105, 8.855, 21.391], [6.261, 7.437, 19.524], [8.058, 6.177, 18.981], [7.673, 5.101, 17.34], [6.347, 1.118, 23.16], [7.108, 4.872, 14.415], [2.851, 6.366, 23.15], [1.044, 6.052, 19.158], [6.352, 6.369, 23.152], [4.601, 5.073, 22.78], [6.389, 3.622, 17.908], [4.599, 3.6, 21.392], [9.85, 9.172, 23.212], [9.854, 1.116, 23.16], [2.797, 8.44, 17.73], [9.859, 5.1, 18.923], [6.014, 8.714, 17.944], [2.85, 1.114, 23.163], [10.022, 8.854, 17.985], [6.35, 3.928, 23.206], [4.778, 1.022, 19.105], [8.068, 7.87, 17.661], [8.711, -0.175, 17.165], [2.85, 2.483, 21.687], [1.102, 6.325, 21.197], [4.603, 6.326, 21.196], [2.855, 9.171, 23.207], [4.739, 2.169, 17.517], [9.855, 6.367, 23.154], [1.398, 9.939, 17.904], [2.828, 7.472, 19.536], [1.102, 1.073, 21.205], [2.663, 4.839, 19.019], [4.514, 7.301, 17.536], [9.85, 2.485, 21.686], [4.548, 5.946, 19.082], [4.599, 1.074, 21.205], [6.355, 7.737, 21.678], [1.069, 7.316, 17.558], [4.605, -0.179, 22.787], [4.607, 8.853, 21.393], [9.862, 2.295, 19.512], [8.227, 1.029, 18.896], [1.102, 3.6, 21.395], [8.32, -0.222, 14.275], [7.877, 7.041, 14.819], [3.01, 5.747, 14.551], [3.336, 3.476, 15.439], [9.437, 5.228, 14.972], [9.794, 3.852, 16.929], [4.675, 4.672, 17.524], [8.212, 5.712, 14.806], [10.462, 0.686, 15.413], [7.355, 2.901, 12.48], [8.214, 0.444, 13.128], [2.586, 9.672, 14.954], [10.156, 8.749, 15.841], [5.201, 6.904, 14.332], [0.821, 6.754, 14.949], [2.977, 8.612, 15.554], [2.729, 4.703, 15.347], [6.148, 8.961, 15.998]]}, "run_times": ["melt and quench of 2 cells with the learned potential PET-MAD, 64 runs (162 atoms): 2,868 to 6,389 s each on 4 vCPUs (AMD EPYC).", "r²SCAN relaxation, 128 runs (162 atoms): 114 to 1,656 s each on 16 vCPUs (AMD EPYC, Intel Xeon).", "HSE06 single point, 4 runs (162 atoms): 556 to 766 s each on 16 vCPUs (AMD EPYC, Intel Xeon)."]}